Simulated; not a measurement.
{"formula": "RbNaPtP2", "space_group": "Cmcm", "property": "band gap", "method": {"name": "HSE06, without phonons or spin–orbit coupling, but for the values that name the coupling", "program": "dft", "known_error": "In our tests on nine compounds of Pd, Pt or Ir without moments, none an oxide, fluoride or chloride, HSE06 missed the measured gap by 0.3 eV on average, either way."}, "notes": ["The change that spin–orbit coupling makes to the gap is from HSE06 made self-consistent with it.", "Coordinates of k are in the reciprocal axes of the conventional cell."], "structure": {"cell": {"a": 6.456, "b": 12.278, "c": 6.067}, "sites": [["Rb", "4c", 0, 0.402, 0.25], ["Na", "4c", 0, 0.7908, 0.25], ["Pt", "4a", 0, 0, 0], ["P", "8g", 0.1689, 0.123, 0.25]], "relaxed_in": "r²SCAN", "starting_structure": "a calculated one, made by putting other elements into a structure from the Materials Project or the Crystallography Open Database and relaxing it with the learned potential PET-OMat"}, "values": {"band_gap_eV": 1.0, "gap_type": "indirect", "valence_top_at": "zone-boundary point k = (0, 1, 0)", "conduction_bottom_at": "Γ", "least_direct_gap_eV": 1.22, "least_direct_gap_at": "Γ", "band_gap_with_spin_orbit_eV": 0.95, "least_direct_gap_with_spin_orbit_eV": 1.17}, "ground_state": {"method": "r²SCAN", "program": "dft", "energy_above_hull_meV_per_atom": 33, "band_gap_eV": 0.61, "band_gap_with_spin_orbit_eV": 0.57, "magnetic_order": "none"}, "run_times": {"this_property": ["HSE06 single point with band energies, 2 runs (10 atoms): 11 s (3×3×3 k-mesh, bands at 1 k-point) and 16 s (90 k-points, bands at 5 k-points) on 16 vCPUs.", "HSE06+SOC single point with band energies (10 atoms, 3×3×3 k-mesh, bands at 1 k-point): 24 s on 16 vCPUs (AMD EPYC).", "Together these used 14 vCPU-minutes."]}}